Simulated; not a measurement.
{"formula": "TiFeRuSi", "space_group": "F-43m", "property": "large polarons", "method": {"name": "r²SCAN, by Fröhlich's model and Feynman's solution of it, from the band masses, the Born charges and the vibrations at Γ", "program": "dft", "known_error": "In our tests on six simple semiconductors and halides, the electrons' coupling lay within 20% of the value that follows from measurements in five (listed by Devreese, arXiv:cond-mat/0004497) and was half of it in CuCl (whose measured phonon we took from memory), and holes, edges of d or f bands and compounds of Pb, Bi or Po weren't tested."}, "notes": ["Masses are in electron masses, at the polar phonons' energy from each band edge, and α is the Fröhlich coupling. The model leaves out short-range forces, which can trap a carrier whatever its α.", "The remaining notes are on the crystal's structure and ground state.", "r²SCAN puts the magnetic metals Cr, Fe and Co too low in energy beside many of their compounds, so one that has been made can seem unstable, most of all where that element is among its competing phases.", "In an intermetallic compound, boride, carbide or silicide of a transition metal, the gap in r²SCAN can be too wide as well as too narrow."], "caution": "Some of these results are doubtful; see the notes after them.", "structure": {"cell": {"a": 5.821}, "sites": [["Ti", "4a", 0, 0, 0], ["Fe", "4c", 0.25, 0.25, 0.25], ["Ru", "4d", 0.75, 0.75, 0.75], ["Si", "4b", 0.5, 0.5, 0.5]], "relaxed_in": "r²SCAN", "starting_structure": "a calculated one from the Open Quantum Materials Database"}, "values": {"electron_frohlich_coupling": 0.237, "electron_polaron_binding_meV": 12, "electron_polaron_mass_m_e": 0.76, "hole_frohlich_coupling": 0.19, "hole_polaron_binding_meV": 9.6, "hole_polaron_mass_m_e": 0.41, "mean_longitudinal_polar_phonon_meV": 50}, "ground_state": {"method": "r²SCAN", "program": "dft", "energy_above_hull_meV_per_atom": 39, "magnetic_order": "none"}, "notes_on_the_results": {"notes": ["ε∞ is 26.05 and ε₀ is 51.7, and 1/ε∞ − 1/ε₀, as a mean over directions, is 0.0190. The longitudinal polar modes that screen most lie at about 50 meV.", "Electrons, at X: the conductivity mass is 0.73, and α uses ⟨√m⟩² = 0.57. Summed over the polar modes, α is 0.24, and with a mean phonon of 50 meV the length √(ħ/2mω) is 11.5 Å. The polaron is bound by 11.9 meV, and its mass is 0.76.", "Holes, at Γ: the conductivity mass is 0.39, and α uses ⟨√m⟩² = 0.37, over 3 bands. Summed over the polar modes, α is 0.19, and with a mean phonon of 50 meV the length √(ħ/2mω) is 14.3 Å. The polaron is bound by 9.6 meV, and its mass is 0.41.", "Each band within 0.12 eV of an edge is calculated out to 0.4 Å⁻¹ from it, and interpolated smoothly between the calculated directions. The conductivity mass is from the carriers' mean squared speed in those bands, by Boltzmann's weights. Their kT is set to two fifths of the phonons' energy, so that a parabolic band's current would be carried at that energy.", "For the coupling and the range of masses, a band is taken as a parabola in each direction, which understates α and the polaron's mass where it flattens further out. Where it doesn't reach the phonons' energy, the parabola is fitted where it comes nearest to that, and is rough. In the coupling, a split-off band counts by its Boltzmann factor at 300 K, or is left out if it's over 0.04 eV away and flat in some direction. A polaron's mass is the conductivity mass times the factor that Feynman's whole solution gives for the ellipsoid that best fits its band.", "With so narrow a calculated gap, ε∞ and a light band's mass can be far off, and the polarons' values with them."]}, "run_times": {"this_property": ["r²SCAN DFPT Γ-point phonons, permittivity and Born charges with their ground state (4 atoms, 9×9×9 k-mesh, further k-points of its own for the field's response): 31 s on 4 vCPUs (AMD EPYC).", "r²SCAN single point with band energies, 2 runs (4 atoms, 432 k-points): 7 s (bands at 49 k-points) and 8 s (bands at 56 k-points) on 4 vCPUs (Intel Xeon).", "Together these used 3.1 vCPU-minutes."]}}